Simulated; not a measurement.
{"formula": "Ni7Pd5", "space_group": "C2/m", "property": "orbital make-up of the electronic states", "method": {"name": "r²SCAN, with Löwdin's projections of the states", "program": "our DFT code", "known_error": "In our tests on 61 crystals, our DFT code and VASP agreed within 0.05 eV on a centre and 1 point on a share nine times in ten, but another choice of orbitals often changes a share by 10 to 60% of itself, and typically moves a centre by 0.1 eV, or by 0.3 for an early metal's d and 0.7 for a metal's p."}, "notes": ["Our DFT code projects the states on free atoms' orbitals, made orthogonal by Löwdin's method, and our own script averages over energy, so counts and shares are approximate.", "A shell's centre is the mean energy of the middle 80% of its filled states, over all its element's atoms, and its marks are the means around their 10% and 90% points. Its count includes its share of the bonds, so a formally empty shell has one too.", "Energies are from the Fermi level, and states are counted down to −12 eV. A shell may have gaps between its marks, so its centre is a mean and needn't be a level. Weight in a distant band can pull a mark far out, and the centre too.", "Densities of states are of both spins, and are converged to about 5%, except beside narrow peaks and in dips. Those at the Fermi level are averaged over about 0.1 eV, so beside a steep edge they take in its tail.", "The rest of the states lies in shells that aren't named, such as most elements' outer s, or in no orbital, as between the atoms. Most metals' empty p shells aren't projected on, so their neighbours' counts and shares take in part of that weight.", "The remaining notes are on the crystal's structure and ground state.", "r²SCAN can give a metal moments that are too large, or that the real one lacks, and can choose the wrong order."], "structure": {"cell": {"a": 13.344, "b": 2.651, "c": 9.717, "beta": 117.99}, "sites": [["Ni", "2a", 0, 0, 0], ["Ni", "4i", 0.1296, 0, 0.7455], ["Ni", "4i", 0.1661, 0, 0.495], ["Ni", "4i", 0.4705, 0, 0.7446], ["Pd", "2d", 0, 0.5, 0.5], ["Pd", "4i", 0.1994, 0, 0.258], ["Pd", "4i", 0.3404, 0, 0.0082]], "relaxed_in": "r²SCAN", "starting_structure": "a calculated one from the Alexandria database"}, "values": {"filled_shells": {"Ni 3d": {"electrons_per_atom": 8.7, "centre_eV": -2.14, "lower_mark_eV": -4.2, "upper_mark_eV": -0.7}, "Pd 4d": {"electrons_per_atom": 9.3, "centre_eV": -3.31, "lower_mark_eV": -5.3, "upper_mark_eV": -1.0}}, "states_at_the_fermi_level_per_eV_per_atom": 0.92, "mean_states_per_eV_per_atom_in_ranges_from_the_fermi_level": {"−1.5 to 0 eV": 1.72, "−0.3 to 0 eV": 0.85, "0 to 0.3 eV": 1.08, "0 to 1.5 eV": 0.63}, "shares_at_the_fermi_level_percent": {"Ni 3d": 65, "Pd 4d": 24, "the rest": 11}, "states_at_the_fermi_level_per_eV_per_atom_of_its_element": {"Ni 3d": 1.02, "Pd 4d": 0.53}}, "ground_state": {"method": "r²SCAN", "program": "our DFT code", "energy_above_hull_meV_per_atom": 68, "magnetic_order": "ferromagnetic"}, "notes_on_the_results": {"notes": ["Within 1.5 eV of the Fermi level the density of states, per eV and atom and averaged over about 0.1 eV, is highest (2.56) at −1.40 eV. Within 1.5 eV of the Fermi level it is lowest (0.27) at the upper end of that range."]}, "run_times": {"this_property": ["Our DFT code, r²SCAN single point with density of states (12 atoms, 14×14×14 k-mesh, 26×26×26 k-mesh for the density of states, spin-polarised): 20 min on 16 vCPUs (AMD EPYC)."]}}